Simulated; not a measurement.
{"formula": "Sc8OSe4S3", "space_group": "R-3m", "property": "Bader charges", "method": {"name": "r²SCAN, with Bader's analysis of the density", "program": "our DFT code", "known_error": "In our tests on over 100 crystals, our DFT code's and VASP's mean charges of an element differed by 0.01 e in the median, and by about 0.3 e at most, in perchlorates, where our DFT code's match a calculation with all the electrons."}, "notes": ["Sites are numbered by element in the order of the structure's list, and are given only where an element's atoms differ by 0.05 e or more.", "A Bader charge is not an oxidation state: in a salt it's usually smaller, and in an alloy it also counts how the atoms share the space.", "Our own script averages the atoms' charges, and gives any maximum of the density on a bond between two like atoms of a non-metal or metalloid to those atoms.", "Electrons between the atoms, as in an electride, count as an atom's unless the density has a maximum there."], "structure": {"cell": {"a": 7.388, "c": 18.443}, "sites": [["Sc", "6c", 0, 0, 0.2607], ["Sc", "18h", 0.1572, 0.8428, 0.069], ["O", "3a", 0, 0, 0], ["Se", "3b", 0, 0, 0.5], ["Se", "9d", 0.5, 0, 0.5], ["S", "9e", 0.5, 0, 0]], "relaxed_in": "r²SCAN", "starting_structure": "a calculated one from the Alexandria database"}, "values": {"mean_charges_e": {"Sc": 1.59, "O": -1.61, "Se": -1.44, "S": -1.78}, "charges_of_unlike_sites_e": {"Se1": -1.38, "Se2": -1.45}, "mean_basin_volumes_Å3": {"Sc": 11.1, "O": 15.1, "Se": 28.5, "S": 24.2}}, "ground_state": {"method": "r²SCAN", "program": "our DFT code", "energy_above_hull_meV_per_atom": 121, "magnetic_order": "none"}, "run_times": {"this_property": ["Our DFT code, r²SCAN single point with Bader charges (16 atoms, 9×9×9 k-mesh): 32 s on 16 vCPUs (Intel Xeon)."]}}